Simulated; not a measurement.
{"subject": "A step of wet etching: the Si–O bond of Si(OH)₃–OSi(OH)₃, attacked in water by F⁻ with NH₄⁺, with 3 further water molecules", "context": "The cluster is a free molecule that stands for one site of SiO₂, with no lattice to hold it. The etchant is met in ammonium fluoride. Clusters and etchants are crossed systematically, so this needn't be a workable etch, and one step's rate isn't a film's etch rate.", "cluster_smiles": "O[Si](O)(O)[O:2][Si:1](O)(O)O", "etchant_smiles": "[F-:3].[NH4+]", "numbered_atoms": "1 is the centre, 2 leaves it, and 3 or an atom like it attacks. Protons on N, O, S and halogens are free to move, so the names are of the starting forms.", "total_charge": 0, "method": {"search": "A learned potential (OrbMol-v2), with a correction for the solvent that we fitted to DFT, searched at random for the complexes, intermediates and saddles, with protons passing directly or by way of the other molecules. It kept only paths on which the named etchant breaks the named bond, though a water may bind the centre too, and which leave the cluster's other bonds whole. So an attack by another of the molecules, on another bond or on a capping group may be faster. Most of that search ran on a quicker network that we taught to copy the potential, which then refined the lowest. All structures are closed shells, so no path by way of radicals, or of the solid's own electrons and holes, was searched.", "structures_and_vibrations": "B3LYP-D4 in PySCF, in a C-PCM continuum of water with SMD's radii (but at least 2 Å for metals), then converged the lowest candidates, followed each saddle downhill to both its ends by relaxations in short steps, and gave the vibrations, by differences of its forces. Its basis is def2-SVP on H to F, and def2-TZVP on heavier atoms without the main groups' f functions, with diffuse functions on N, chalcogens and halogens. Every structure, vibration and energy here is from DFT or beyond. ", "energies": "Final energies are single points by PySCF, in the def2-TZVPD basis with density fitting, in SMD's continuum of water at 25 °C, with SMD18's radii for Br and I and at least 2 Å for each metal. Elements past Kr have def2's scalar-relativistic core potentials, and there is no other relativity, no spin–orbit coupling and no counterpoise correction. The second continuum is C-PCM, with 1.2 times the van der Waals radii (1.32 Å for H, and at least 2.4 Å for metals) and no surface tensions. The values in a vacuum are on the same structures. There most ions with two or more negative charges don't bind their last electrons, which only the basis holds in. CCSD(T) is a composite estimate of its basis limit in a vacuum, with ωB97M-V's solvation energy added: Hartree–Fock in quadruple zeta, MP2's correlation extrapolated from triple and quadruple zeta (both by PySCF), and Psi4's DLPNO-CCSD(T) less its local MP2 in triple zeta, with its normal cut-offs, but for a tight one on pairs and looser ones on triples. The bases are jun-cc-pV(n+d)Z for H, B to F and Al to Cl, cc-pwCVnZ for the d block, and aug-cc-pwCVnZ less its highest diffuse shell for the heavier p block, with core potentials from Cu on. The d block's outer cores and the heavier p block's d shells are correlated, and other cores are frozen. On 14 small reactions of ours, the local approximation was 0.014 eV (0.6% of their mean size) from canonical CCSD(T) on average, and at most 0.04 eV (3%), and bound every complex a little too weakly.", "charges_and_bond_orders": "Charges, Wiberg's bond orders (both in intrinsic atomic orbitals) and frontier levels are ωB97M-V's in SMD. Atoms are numbered by their lines in that point's own structure, and angles are in degrees.", "free_energies": "A free energy adds to each method's energy the zero-point and thermal terms of a rigid rotor and harmonic oscillator, with Grimme's free-rotor entropy for soft modes, at 1 mol/L. Each state is the lowest arrangement that was found for it, with no symmetry number or entropy of conformers, so values are for one bond. Changes of conformer and of hydrogen bonds, the moves of protons away from an intermediate's centre or within the reactants' and products' complexes, and a metal's uptake of water are all taken to be fast.", "barriers_and_rates": "The barrier is the largest rise in free energy along the path, from the separate reactants, their complex, or any intermediate that is reached before that rise's top. B3LYP-D4, with estimated thermal terms, judges which minima off the path are so reached. But where such a minimum seemed deep enough to raise the barrier, and its way in lay within about 30 kJ/mol of that top, ωB97M-V at 25 °C settles it for all methods. Every method's barrier is along the path that is lowest by ωB97M-V, which needn't be its own lowest. Rates are Eyring's, with no tunnelling or recrossing. The continuum is that of pure water at 25 °C at every temperature, which is a rough stand-in for a hot or concentrated bath, and its own entropy is counted in the energy. Bringing molecules together costs a gas's entropy here, so a barrier from the separate reactants probably grows too fast with temperature, by roughly 15 kJ/mol in 100 K, and these rates give no reliable activation energy."}, "known_errors": "These calculations missed their check against measurements, in every method. On 31 measured rates of molecules in water, ωB97M-V's barriers are 13 kJ/mol (17%) off on average, which is over a hundredfold in rate. It orders 49 of 53 clearly different pairs of molecules' rates rightly, but its differences are about as far off as the measured ones are large. Against 19 etch rates of Si, Ge and their compounds, each taken as one site's barrier, it's 27 kJ/mol (30%) off, and orders only 16 of 21 clear pairs rightly, so it doesn't predict selectivities. Its 22 activation energies are 30 kJ/mol (51%) too low on average. No molecule tested an oxidation, fluoride's attack on Si, or any bond of Si or Ge but Si–O, and nothing tested HfO₂, ZrO₂, a low-k film or any III–V compound but AlN. For Si–O bonds, ωB97M-V's barriers are 13 kJ/mol (19%) too high on average for four methylsiloxanes with H₃O⁺ and OH⁻, but 30 (30%) too low against six etch rates of silica. In our own tests, three new searches in place of the one, with an earlier and less thorough way of following them up, moved 102 barriers by 4 kJ/mol (6%) on average, 13 of them by over 10, and by at most 26. Converging and vibrating the structures again in a triple-zeta basis on every atom moved 21 smaller cases' barriers by 1.2 kJ/mol (1.4%) on average, and by at most 4. The forces leave out the grid's response. Adding it, on a finer grid, moved 34 structures' free energies by 0.3 kJ/mol on average (0.4% of a typical barrier), and by at most 3.", "separate_reactants": {"about": "The zero of every level is the cluster alone at 1 mol/L, and the etchant together with its waters at 1 mol/L, each in the continuum. That leaves out the coming together of F⁻ and NH₄⁺ from a dilute bath, whose free energy is −6 kJ/mol by ωB97M-V at 1 mol/L, from three waters round each. The etchant's waters are arranged as in a further search, for forms with fewer hydrogen bonds, whose softer vibrations lower the free energy. ", "cluster": {"centre": "Si6", "centre's_charge": 1.98, "centre's_neighbours": [{"atoms": "Si6–O5", "group": "O(Si), which leaves", "length_ang": 1.624, "bond_order": 0.7, "charge": -1.03, "hydrogen_bonds_accepted": 0}, {"atoms": "Si6–O7", "group": "OH", "length_ang": 1.631, "bond_order": 0.75, "charge": -0.92, "hydrogen_bonds_accepted": 0, "angle_from_the_leaving_atom": 113}, {"atoms": "Si6–O8", "group": "OH", "length_ang": 1.633, "bond_order": 0.75, "charge": -0.92, "hydrogen_bonds_accepted": 0, "angle_from_the_leaving_atom": 106}, {"atoms": "Si6–O9", "group": "OH", "length_ang": 1.634, "bond_order": 0.76, "charge": -0.92, "hydrogen_bonds_accepted": 0, "angle_from_the_leaving_atom": 110}], "highest_filled_eV": -11.518, "lowest_empty_eV": 0.468}, "etchant_with_its_waters": {"molecules": "F⁻ + NH₄⁺ + 3 H₂O", "highest_filled_eV": -11.274, "imaginary_modes_counted_as_real_per_cm": ["50i", "33i", "23i", "15i"]}}, "mechanism": "associative: the centre takes a new group, and the bond breaks afterwards", "lowest_path_found": [{"point": "the reactants' complex", "molecules": "Si₂H₆O₇ + F⁻ + NH₄⁺ + 3 H₂O", "free_energy_at_25_C_kJ_per_mol": {"ωB97M-V": 13.1, "PBE0-D3(BJ)": 0.2, "r²SCAN-D4": -0.6, "LC-ωPBE-D3(BJ)": 14.8, "ωB97M-V in C-PCM": 1.8}, "energy_without_thermal_terms_by_ωB97M-V_kJ_per_mol": -78.8, "centre": "Si6", "centre's_charge": 1.95, "centre's_neighbours": [{"atoms": "Si6–O5", "group": "O(Si), which leaves", "length_ang": 1.634, "bond_order": 0.69, "charge": -1.03, "hydrogen_bonds_accepted": 0}, {"atoms": "Si6–O7", "group": "OH", "length_ang": 1.638, "bond_order": 0.74, "charge": -0.92, "hydrogen_bonds_accepted": 0, "angle_from_the_leaving_atom": 111}, {"atoms": "Si6–O8", "group": "OH", "length_ang": 1.631, "bond_order": 0.76, "charge": -0.94, "hydrogen_bonds_accepted": 0, "angle_from_the_leaving_atom": 110}, {"atoms": "Si6–O9", "group": "OH", "length_ang": 1.623, "bond_order": 0.79, "charge": -0.96, "hydrogen_bonds_accepted": 0, "angle_from_the_leaving_atom": 109}]}, {"point": "saddle 1", "what": "Between the two ends of its descents, Si6–F10 forms.", "unstable_mode_per_cm": "158i", "that_mode_mostly_changes": ["Si6–F10"], "free_energy_at_25_C_kJ_per_mol": {"ωB97M-V": 38.7, "PBE0-D3(BJ)": 38.7, "r²SCAN-D4": 33.0, "LC-ωPBE-D3(BJ)": 45.9, "ωB97M-V in C-PCM": 38.0}, "energy_without_thermal_terms_by_ωB97M-V_kJ_per_mol": -57.1, "centre": "Si6", "centre's_charge": 1.91, "centre's_neighbours": [{"atoms": "Si6–O5", "group": "O(Si), which leaves", "length_ang": 1.638, "bond_order": 0.69, "charge": -1.03, "hydrogen_bonds_accepted": 0}, {"atoms": "Si6–O7", "group": "OH", "length_ang": 1.655, "bond_order": 0.74, "charge": -0.92, "hydrogen_bonds_accepted": 0, "angle_from_the_leaving_atom": 117}, {"atoms": "Si6–O8", "group": "OH", "length_ang": 1.656, "bond_order": 0.73, "charge": -0.92, "hydrogen_bonds_accepted": 0, "angle_from_the_leaving_atom": 118}, {"atoms": "Si6–O9", "group": "OH", "length_ang": 1.698, "bond_order": 0.62, "charge": -0.9, "hydrogen_bonds_accepted": 1, "angle_from_the_leaving_atom": 97}, {"atoms": "Si6–F10", "group": "F", "length_ang": 2.126, "bond_order": 0.24, "charge": -0.65, "hydrogen_bonds_accepted": 2, "angle_from_the_leaving_atom": 85}]}, {"point": "intermediate 1", "what": "an adduct", "molecules": "Si₂H₆O₇F⁻ + NH₄⁺ + 3 H₂O", "free_energy_at_25_C_kJ_per_mol": {"ωB97M-V": 21.7, "PBE0-D3(BJ)": 21.0, "r²SCAN-D4": 16.8, "LC-ωPBE-D3(BJ)": 28.3, "ωB97M-V in C-PCM": 10.8}, "energy_without_thermal_terms_by_ωB97M-V_kJ_per_mol": -76.7, "centre": "Si6", "centre's_charge": 1.91, "centre's_neighbours": [{"atoms": "Si6–O5", "group": "O(Si), which leaves", "length_ang": 1.73, "bond_order": 0.55, "charge": -1.05, "hydrogen_bonds_accepted": 0}, {"atoms": "Si6–O7", "group": "OH", "length_ang": 1.695, "bond_order": 0.66, "charge": -0.88, "hydrogen_bonds_accepted": 1, "angle_from_the_leaving_atom": 89}, {"atoms": "Si6–O8", "group": "OH", "length_ang": 1.675, "bond_order": 0.72, "charge": -0.93, "hydrogen_bonds_accepted": 0, "angle_from_the_leaving_atom": 95}, {"atoms": "Si6–O9", "group": "OH", "length_ang": 1.709, "bond_order": 0.62, "charge": -0.86, "hydrogen_bonds_accepted": 2, "angle_from_the_leaving_atom": 89}, {"atoms": "Si6–F10", "group": "F", "length_ang": 1.738, "bond_order": 0.48, "charge": -0.66, "hydrogen_bonds_accepted": 0, "angle_from_the_leaving_atom": 176}], "imaginary_modes_counted_as_real_per_cm": ["8i"]}, {"point": "saddle 2", "what": "Between the two ends of its descents, Si6–O5 breaks.", "unstable_mode_per_cm": "116i", "that_mode_mostly_changes": ["O5–Si6"], "free_energy_at_25_C_kJ_per_mol": {"ωB97M-V": 58.8, "PBE0-D3(BJ)": 57.4, "r²SCAN-D4": 52.5, "LC-ωPBE-D3(BJ)": 68.6, "ωB97M-V in C-PCM": 51.7}, "energy_without_thermal_terms_by_ωB97M-V_kJ_per_mol": -32.3, "centre": "Si6", "centre's_charge": 1.94, "centre's_neighbours": [{"atoms": "Si6–O5", "group": "O(Si), which leaves", "length_ang": 2.338, "bond_order": 0.2, "charge": -1.06, "hydrogen_bonds_accepted": 1}, {"atoms": "Si6–O7", "group": "OH", "length_ang": 1.635, "bond_order": 0.76, "charge": -0.94, "hydrogen_bonds_accepted": 0, "angle_from_the_leaving_atom": 85}, {"atoms": "Si6–O8", "group": "OH", "length_ang": 1.64, "bond_order": 0.75, "charge": -0.93, "hydrogen_bonds_accepted": 0, "angle_from_the_leaving_atom": 87}, {"atoms": "Si6–O9", "group": "OH", "length_ang": 1.653, "bond_order": 0.73, "charge": -0.93, "hydrogen_bonds_accepted": 0, "angle_from_the_leaving_atom": 78}, {"atoms": "Si6–F10", "group": "F", "length_ang": 1.648, "bond_order": 0.55, "charge": -0.63, "hydrogen_bonds_accepted": 0, "angle_from_the_leaving_atom": 174}]}, {"point": "the products' complex", "molecules": "SiH₃O₄⁻ + SiH₃O₃F + NH₄⁺ + 3 H₂O", "free_energy_at_25_C_kJ_per_mol": {"ωB97M-V": 35.5, "PBE0-D3(BJ)": 22.6, "r²SCAN-D4": 17.9, "LC-ωPBE-D3(BJ)": 41.1, "ωB97M-V in C-PCM": 24.4}, "energy_without_thermal_terms_by_ωB97M-V_kJ_per_mol": -55.5, "centre": "Si6", "centre's_charge": 1.99, "centre's_neighbours": [{"atoms": "Si6–O5", "group": "O(Si), which leaves", "length_ang": 3.567, "bond_order": 0, "charge": -1.03, "hydrogen_bonds_accepted": 3}, {"atoms": "Si6–O7", "group": "OH", "length_ang": 1.614, "bond_order": 0.81, "charge": -0.96, "hydrogen_bonds_accepted": 0}, {"atoms": "Si6–O8", "group": "OH", "length_ang": 1.634, "bond_order": 0.74, "charge": -0.92, "hydrogen_bonds_accepted": 1}, {"atoms": "Si6–O9", "group": "OH", "length_ang": 1.622, "bond_order": 0.78, "charge": -0.94, "hydrogen_bonds_accepted": 0}, {"atoms": "Si6–F10", "group": "F", "length_ang": 1.612, "bond_order": 0.61, "charge": -0.59, "hydrogen_bonds_accepted": 0}]}], "barrier": {"at_25_C_kJ_per_mol": {"ωB97M-V": 58.8, "PBE0-D3(BJ)": 57.4, "r²SCAN-D4": 53.1, "LC-ωPBE-D3(BJ)": 68.6, "ωB97M-V in C-PCM": 51.7}, "range_over_the_methods_kJ_per_mol": 16.9, "that_range_as_percent_of_ωB97M-V's_barrier": 29, "by_ωB97M-V_it_runs": "from the separate reactants to saddle 2", "its_parts_by_ωB97M-V_kJ_per_mol": {"energy_in_a_vacuum": -38.4, "the_continuum": 6.1, "zero_point_energy": 20.7, "thermal_enthalpy": -9.7, "minus_T_times_entropy": 80.1}, "the_same_rise_by_the_structures'_B3LYP-D4_kJ_per_mol": 58.7}, "rates": [{"celsius": 25, "barrier_by_ωB97M-V_kJ_per_mol": 58.8, "log10_of_the_rate_per_second_with_1_mol_per_L_of_etchant_with_its_parts_together": {"ωB97M-V": 2.5, "PBE0-D3(BJ)": 2.7, "r²SCAN-D4": 3.5, "LC-ωPBE-D3(BJ)": 0.8, "ωB97M-V in C-PCM": 3.7}}, {"celsius": 80, "barrier_by_ωB97M-V_kJ_per_mol": 72.3, "log10_of_the_rate_per_second_with_1_mol_per_L_of_etchant_with_its_parts_together": {"ωB97M-V": 2.2, "PBE0-D3(BJ)": 2.4, "r²SCAN-D4": 3.1, "LC-ωPBE-D3(BJ)": 0.7, "ωB97M-V in C-PCM": 3.2}}], "net_reaction": {"about": "That bond's reaction with the neutral reagent, between separate molecules in the continuum with no explicit water, each at 1 mol/L but for water, which is pure. Against eight measured equilibria, ωB97M-V's net reactions are 28 kJ/mol (109%) too favourable for the four in which HF replaces a borate's OH, and 6 (47%) off on average for the rest. Against the NBS tables (Wagman et al., J. Phys. Chem. Ref. Data 11, Suppl. 2, 1982), ωB97M-V in SMD hydrates a lone HF 14 kJ/mol (43%) too weakly, and a water 4 kJ/mol (16%) too strongly, which by itself makes the side with HF too high.", "smiles": "F + O[Si](O)(O)O[Si](O)(O)O >> O[Si](O)(O)F + O[Si](O)(O)O", "free_energy_at_25_C_kJ_per_mol": {"ωB97M-V": -34.1, "PBE0-D3(BJ)": -32.7, "r²SCAN-D4": -37.0, "LC-ωPBE-D3(BJ)": -31.2, "CCSD(T)": -33.4, "ωB97M-V in C-PCM": -30.8}, "energy_without_thermal_terms_by_ωB97M-V_kJ_per_mol": -21.6}, "starts_in_the_search": 10281, "series": ["Si–OSi(OH)₃, with OH or F on the centre, in which what changes is the number of F groups on the centre", "Si(OH)–OSi(OH)₃, with OH or OSi(OH)₃ on the centre, in which what changes is the number of OSi(OH)₃ groups on the centre", "Si(OH)₃ bound to another Si through O, in which what changes is the group that leaves", "Si(OH)₃ bound to a glass's dopant through O, in which what changes is the group that leaves", "Si–OSi(OH)₃, with OH or CH₃ on the centre, in which what changes is the number of CH₃ groups on the centre", "M(OH)₃–OM(OH)₃, in which what changes is the element M", "M(OH)₃–OSi(OH)₃, in which what changes is the element M", "Si(OH)₃–OSi(OH)₃ with each etchant"], "structures_ang": {"the separate cluster": ["O -1.557 0.473 2.389", "Si -0.546 -0.387 1.442", "O -1.241 -1.705 0.764", "O 0.661 -0.760 2.476", "O -0.027 0.503 0.187", "Si 0.542 0.548 -1.333", "O -0.601 0.223 -2.450", "O 1.672 -0.627 -1.416", "O 1.112 2.045 -1.658", "H -2.380 0.815 2.008", "H -1.608 -2.391 1.341", "H 1.400 -1.299 2.157", "H -1.300 0.872 -2.620", "H 2.145 -0.771 -2.250", "H 1.728 2.463 -1.038"], "the reactants' complex": ["O 3.508 0.607 0.637", "Si 1.880 0.531 0.479", "O 1.373 1.303 -0.870", "O 1.202 1.244 1.780", "O 1.510 -1.044 0.381", "Si 0.737 -2.393 0.884", "O 1.799 -3.542 1.371", "O -0.120 -2.073 2.234", "O -0.136 -2.986 -0.349", "F -1.366 -1.339 -1.822", "N -1.034 2.739 -0.659", "O -1.337 0.355 2.113", "O 0.571 -0.067 -2.946", "O -2.498 0.382 -0.317", "H 3.951 1.461 0.528", "H 1.141 0.761 -1.688", "H 0.248 1.043 1.952", "H 2.279 -4.039 0.693", "H -0.626 -1.224 2.267", "H -0.636 -2.340 -0.944", "H -1.089 3.334 0.174", "H -1.702 1.936 -0.568", "H -1.264 3.297 -1.488", "H -0.072 2.341 -0.749", "H -1.936 0.666 2.809", "H -1.854 0.369 1.264", "H 1.206 -0.720 -3.276", "H -0.182 -0.598 -2.553", "H -2.094 -0.316 -0.921", "H -3.459 0.311 -0.416"], "saddle 1": ["O -1.131 -1.549 -1.212", "Si -0.636 -0.030 -1.567", "O -1.844 1.059 -1.400", "O -0.221 0.051 -3.140", "O 0.610 0.382 -0.601", "Si 1.971 -0.088 0.179", "O 2.686 1.030 1.168", "O 2.208 -1.706 0.442", "O 3.040 0.077 -1.130", "F 0.692 -0.300 1.865", "N -0.932 1.815 1.916", "O 2.324 -0.673 -3.620", "O -1.243 -2.035 1.439", "O -3.406 0.814 0.849", "H -1.225 -1.779 -0.249", "H -3.648 -0.092 1.101", "H 0.695 -0.249 -3.384", "H 2.285 1.076 2.048", "H 1.720 -2.053 1.203", "H 3.969 -0.109 -0.934", "H -0.984 2.248 2.843", "H -1.878 1.501 1.622", "H -0.280 0.988 1.935", "H -0.585 2.507 1.244", "H 2.436 -1.633 -3.701", "H 2.664 -0.445 -2.715", "H -2.061 -1.706 1.841", "H -0.542 -1.384 1.698", "H -2.455 0.961 -0.634", "H -4.231 1.322 0.892"], "intermediate 1": ["O -1.421 -2.438 1.625", "Si -1.434 -0.896 1.024", "O -1.262 0.209 2.226", "O -2.887 -0.641 0.326", "O -0.221 -0.831 -0.016", "Si 1.298 -1.502 -0.504", "O 0.863 -1.233 -2.120", "O 1.064 -2.985 0.237", "O 2.102 -0.257 0.346", "F 2.846 -2.077 -1.047", "N 0.624 2.114 -0.079", "O 1.361 0.250 2.953", "O -2.934 1.352 -1.480", "O -0.411 1.120 -2.520", "H -1.914 -2.652 2.430", "H -0.342 0.289 2.587", "H -2.950 0.117 -0.314", "H 1.564 -1.456 -2.749", "H 0.236 -3.049 0.745", "H 3.065 -0.273 0.239", "H 0.201 1.908 -1.011", "H 1.254 1.318 0.163", "H 1.153 2.991 -0.116", "H -0.114 2.192 0.628", "H 1.713 0.077 2.047", "H 1.699 1.126 3.192", "H -2.957 2.227 -1.064", "H -2.042 1.292 -1.901", "H -0.188 1.477 -3.392", "H 0.034 0.233 -2.456"], "saddle 2": ["O -1.864 -2.011 1.238", "Si -1.035 -0.586 1.073", "O -0.923 0.051 2.577", "O -1.938 0.457 0.117", "O 0.311 -0.861 0.288", "Si 1.151 -2.742 -0.818", "O 0.770 -1.921 -2.179", "O -0.026 -3.609 -0.076", "O 2.460 -2.268 0.073", "F 1.905 -4.009 -1.553", "N 1.634 1.184 -0.791", "O 0.123 2.561 2.557", "O -1.067 0.098 -2.502", "O -0.566 2.917 -0.102", "H -2.358 -2.199 2.049", "H -0.528 0.960 2.640", "H -2.861 0.625 0.363", "H 0.141 -1.161 -2.154", "H -0.707 -3.136 0.447", "H 2.214 -1.529 0.654", "H 2.509 1.378 -0.295", "H 1.841 1.004 -1.778", "H 1.133 0.337 -0.356", "H 0.999 1.998 -0.710", "H -0.066 2.822 1.625", "H 1.090 2.554 2.626", "H -0.654 0.924 -2.796", "H -1.453 0.308 -1.624", "H -1.030 3.686 -0.465", "H -1.203 2.170 -0.132"], "the products' complex": ["O 0.258 -2.347 1.122", "Si -1.092 -1.380 0.899", "O -1.287 -0.414 2.207", "O -2.456 -2.308 0.951", "O -0.863 -0.623 -0.486", "Si 2.660 -0.058 -0.481", "O 1.477 -0.428 -1.514", "O 2.418 -0.729 0.989", "O 2.994 1.521 -0.319", "F 4.016 -0.661 -1.111", "N -2.401 -0.994 -2.603", "O 0.946 2.907 0.732", "O -1.181 2.022 -0.637", "O 0.958 1.018 2.759", "H 0.266 -2.920 1.904", "H -0.505 0.147 2.452", "H -2.604 -2.931 0.225", "H 0.534 -0.524 -1.131", "H 1.730 -1.439 1.060", "H 2.280 2.106 0.054", "H -2.357 -1.967 -2.923", "H -2.082 -0.381 -3.362", "H -3.374 -0.763 -2.378", "H -1.776 -0.859 -1.731", "H 0.135 2.661 0.204", "H 0.955 3.874 0.794", "H -1.098 2.221 -1.582", "H -1.082 1.029 -0.572", "H 1.605 0.427 2.324", "H 0.925 1.795 2.155"]}, "run_times": ["search by a learned potential (OrbMol-v2) plus a model of solvation (30 atoms): 1,093 s on 32 vCPUs (AMD EPYC).", "convergence of saddles, with the descents to their ends, by B3LYP-D4 in C-PCM water, in PySCF, 2 runs (30 atoms): 700 to 1,087 s each on 16 vCPUs (AMD EPYC).", "relaxation of the lowest candidates by B3LYP-D4 in C-PCM water, in PySCF, 3 runs (30 atoms): 508 to 532 s each on 16 vCPUs (AMD EPYC).", "vibrations by B3LYP-D4 in C-PCM water, in PySCF, 5 runs (30 atoms): 603 to 853 s each on 32 vCPUs (AMD EPYC).", "search by a learned potential (OrbMol-v2) plus a model of solvation, 2 runs (15 atoms): 152 to 397 s each on 16 vCPUs (AMD EPYC).", "relaxation of the lowest candidates by B3LYP-D4 in C-PCM water, in PySCF (15 atoms): 308 s on 8 vCPUs (Intel Xeon).", "vibrations by B3LYP-D4 in C-PCM water, in PySCF (15 atoms): 172 s on 16 vCPUs (AMD EPYC).", "relaxation of the lowest candidates by B3LYP-D4 in C-PCM water, in PySCF, 4 runs (2 to 15 atoms): 12 to 152 s each on 4 vCPUs (AMD EPYC).", "vibrations by B3LYP-D4 in C-PCM water, in PySCF, 4 runs (2 to 15 atoms): 7 to 250 s each on 4 vCPUs (AMD EPYC).", "search by a learned potential (OrbMol-v2) plus a model of solvation, 3 runs (2 to 9 atoms): 11 to 208 s each on 4 vCPUs (AMD EPYC).", "def2-TZVPD single points in PySCF, in four functionals in SMD water, and in ωB97M-V also in C-PCM and a vacuum, 5 runs (30 atoms): 645 to 956 s each on 8 vCPUs (AMD EPYC, Intel Xeon).", "def2-TZVPD single points in PySCF, in four functionals in SMD water, and in ωB97M-V also in C-PCM and a vacuum, 5 runs (2 to 15 atoms): 11 to 320 s each on 4 vCPUs (AMD EPYC, Intel Xeon)."]}